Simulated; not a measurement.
{"what": "The passage of one Al atom through monolayer 1H-TaS₂ with O in place of one S of the upper face.", "series": ["Metals through monolayer 1H-TaS₂ with O in place of one S of the upper face (the metal changes)", "Al through openings in monolayer 1H-TaS₂ (the opening changes)", "Al through sheets with O in place of one chalcogen of the upper face (the sheet changes)"], "method": "Plane-wave PAW DFT in our DFT code, with a smooth cutoff about 540 eV, Gaussian smearing of 0.1 eV, a dipole correction and a search for lower electronic states at each minimum and top. Structures, and every value that names no other method, are from rev-vdW-DF2 on a shifted 2×2 k-mesh, at its own lattice constant. The values of r²SCAN+rVV10, RPBE are single points at those structures, and not their own minima or saddles. RPBE has no dispersion. In our tests r²SCAN+rVV10 made cells of this sheet magnetic with no guest, which is probably false and makes that method's values noisy. Each value under energies includes the change that rev-vdW-DF2 gave on a shifted 4×4 k-mesh. The periodic cell is neutral, with one guest, and the sheet free-standing, with no substrate, metal film or field. Energies are static, with no zero-point or thermal terms, and with collinear spin and no spin–orbit coupling.", "search": "The learned potential PET-MAD-S 1.6 proposed the structures: it dropped the atom on up to ten spots of each face (or of one, where they're alike) and put it at 16 random places in the sheet, all within 2.5 Å of the defect's middle, and relaxed 14 ways through, of which 3 had their minima relaxed in DFT. The minima and tops given here were then relaxed in rev-vdW-DF2, with every atom free and the cell fixed, the tops by a climbing elastic band. The atom was also dropped into the widest channel in rev-vdW-DF2 itself. The path is the lowest over all those hops, which may be joined through copies by symmetry. Hops that looked far lower than the highest weren't climbed. No path was tried on which the atom stays behind in place of one of the sheet's, so a lower route may exist. The landings and the path were chosen on the coarser k-mesh. In choosing the deepest minimum, two more within 0.15 eV of the lowest were also compared on the finer one.", "lab_check": "The barriers are unchecked, as we found no measured one for a metal's passage through a known opening. Against related measurements, mostly on supported sheets or bulk crystals, r²SCAN+rVV10 missed two of our marks. Taking a top under the free atom's energy plus 0.3 eV as passable, it gave 4 of 5 reported outcomes (3 of them inferred with DFT's help), but not the only one that was blocked, Au at bilayer silica. For K on graphene it gave a binding 46% (0.46 eV) stronger, and a height just over 7% lower, than those on graphite, against marks of 25% and 7%. It met our marks on 6 bond lengths in graphene's holes (1.2% off on average; 4 are EXAFS fits of N-doped carbon powders) and on adatoms' sites and magnetism (5 of 6 right, but not Co's site).", "known_errors": "The search can miss a lower path or minimum. A second one, with other random starts and twice the effort, moved 5 of 58 random cases' barriers by over 0.1 eV: one down by 0.4 eV (53%), and four up by 8 to 14%. Another learned potential led DFT to a barrier over 0.1 eV lower in 2 of 27 (by 4 to 5%), and to such a deeper minimum in 1 of 28 (by 7% of its binding). Cells about twice as large moved 10 barriers by 0.05 eV on average (1.5% of their mean, but 45% of the smallest), and their binding energies by up to 7%, though the cases that depend most on the k-mesh weren't among them. In 4 cases VASP, on the same structures, differed by up to 0.02 eV in the barrier (at most 8%) and up to 0.13 eV in the binding energy (29% of that one).", "definitions": "A minimum counts if the guest has pulled none of the sheet's atoms from its place and lies within 3.3 Å of the defect's axis, or else only where no other was found. A landing is the lowest such one that an atom dropped from that side relaxed into, which can lie within the sheet, or at which the proposed paths stopped at over 2.1 Å from the middle on that side, if the way from there has the same top. A barrier is the path's top over that landing, so it leaves out the energy to get away again afterwards. The binding energy is the free atom's and the empty sheet's, less that of the deepest minimum that counts, which needn't lie on the path. A height is over the sheet's middle plane, as that lies about the atom. The solid metal is fcc Al.", "empty_sheet": {"cell": "Ta16O1S31", "unstrained_lattice_constant_A": 3.325, "faces_are_alike": false, "widest_straight_channel_radius_to_the_nuclei_A": 1.86, "cell_moment_muB": {"rev-vdW-DF2": 0.0, "r²SCAN+rVV10": 0.16, "RPBE": 0.0}, "work_function_of_the_upper_face_eV": 6.12, "about": "This is the lowest form that was found from starts near the plain cut. One whose atoms have hopped to other sites could be lower.", "largest_move_as_the_opening_relaxed_A": 0.2}, "free_atom_moment_muB": {"rev-vdW-DF2": 1.0, "r²SCAN+rVV10": 1.0, "RPBE": 1.0}, "energies": {"barrier_from_above_eV": {"rev-vdW-DF2": 2.91, "r²SCAN+rVV10": 2.86, "RPBE": 2.68}, "barrier_from_below_eV": {"rev-vdW-DF2": 2.68, "r²SCAN+rVV10": 2.8, "RPBE": 2.6}, "binding_energy_eV": {"rev-vdW-DF2": 3.66, "r²SCAN+rVV10": 3.64, "RPBE": 3.05}, "top_over_the_free_atom_eV": {"rev-vdW-DF2": -0.75, "r²SCAN+rVV10": -0.78, "RPBE": -0.36}, "deepest_minimum_over_the_solid_metal_eV": {"rev-vdW-DF2": -0.32}, "top_over_the_solid_metal_eV": {"rev-vdW-DF2": 2.6}, "deepest_minimum_over_an_adatom_on_the_perfect_sheet_eV": {"rev-vdW-DF2": -0.23, "r²SCAN+rVV10": -0.25, "RPBE": -0.14}, "top_over_an_adatom_on_the_perfect_sheet_eV": {"rev-vdW-DF2": 2.68, "r²SCAN+rVV10": 2.62, "RPBE": 2.54}}, "agreement": {"barrier_from_above": "The 3 functionals span 0.23 eV (8% of rev-vdW-DF2's value), and agree on the sign.", "binding_energy": "The 3 functionals span 0.61 eV (17% of rev-vdW-DF2's value), and agree on the sign.", "top_over_the_free_atom": "The 3 functionals span 0.42 eV (56% of rev-vdW-DF2's value), and agree on the sign."}, "rates": {"about": "log₁₀ of the passages a second of an atom at the upper landing, by Arrhenius's law with an assumed, and not calculated, attempt frequency of 10¹³ per second. It leaves out getting away on the far side, and the atom's leaving by easier ways.", "at_100_C": {"rev-vdW-DF2": -26.3, "r²SCAN+rVV10": -25.6, "RPBE": -23.2, "spread_in_decades": 3.1}, "at_400_C": {"rev-vdW-DF2": -8.8, "r²SCAN+rVV10": -8.4, "RPBE": -7.1, "spread_in_decades": 1.7}}, "landing_from_above": {"height_A": 2.92, "nearest_neighbours_A": {"O": [1.92], "Ta": [3.21]}, "guest_hirshfeld_moment_muB": 0.0, "guest_bader_charge_e": 0.99, "largest_move_of_a_sheet_atom_A": 0.14, "cell_moment_muB": {"rev-vdW-DF2": 0.0, "r²SCAN+rVV10": 1.04, "RPBE": 0.0}, "work_function_of_the_upper_face_eV": 5.89}, "landing_from_below": {"height_A": -2.94, "nearest_neighbours_A": {"S": [2.35, 2.35, 2.36], "Ta": [3.0]}, "guest_hirshfeld_moment_muB": 0.57, "guest_bader_charge_e": 1.49, "largest_move_of_a_sheet_atom_A": 0.07, "cell_moment_muB": {"rev-vdW-DF2": 1.04, "r²SCAN+rVV10": 1.08, "RPBE": 1.12}, "work_function_of_the_upper_face_eV": 6.06}, "top_of_the_path": {"height_A": -1.06, "nearest_neighbours_A": {"O": [1.85], "S": [2.13, 2.2], "Ta": [2.77, 2.85, 3.1]}, "guest_hirshfeld_moment_muB": 0.0, "guest_bader_charge_e": 2.2, "sheet_bonds_opened": ["O–Ta from 2.10 to 3.49 Å", "S–Ta from 2.51 to 4.53 Å"], "sheet_bonds_made": ["S–Ta from 4.22 to 2.91 Å"], "largest_move_of_a_sheet_atom_A": 1.41, "cell_moment_muB": {"rev-vdW-DF2": 0.0, "r²SCAN+rVV10": 1.19, "RPBE": 0.0}, "work_function_of_the_upper_face_eV": 5.74, "energy_of_bending_the_sheet_alone_eV": 4.81}, "path": {"about": "From above to below, in rev-vdW-DF2, without the finer mesh. Energies count from the landing from above, and the images' include the smearing's entropy.", "steps": [{"minimum_eV": 0.0, "height_A": 2.92, "nearest_neighbours_A": {"O": [1.92], "Ta": [3.21]}}, {"hop": "not climbed, as it looked far lower than the highest"}, {"minimum_eV": 0.01, "height_A": 2.94, "nearest_neighbours_A": {"O": [1.91]}}, {"hop": "climbed", "top_eV": 2.94, "images_height_A": [2.94, 2.84, 1.68, 1.07, -0.12, -1.06, -1.73, -3.45, -2.12], "images_eV": [0.01, 0.02, 1.19, 2.25, 2.86, 2.96, 1.06, 0.33, 0.35], "images_cell_moment_muB": [0, 0, 0, 0, 0, 0, 0, 0, 0]}, {"minimum_eV": 0.34, "height_A": -2.12, "nearest_neighbours_A": {"S": [2.15, 2.15, 2.16], "Ta": [2.89, 2.89, 2.9]}}, {"hop": "climbed", "top_eV": 0.46, "images_height_A": [-2.12, -3.1, -3.51, -3.44, -2.94], "images_eV": [0.35, 0.37, 0.47, 0.31, 0.24], "images_cell_moment_muB": [0.0, 0.0, 0.0, 0.0, 1.0]}, {"minimum_eV": 0.22, "height_A": -2.94, "nearest_neighbours_A": {"S": [2.35, 2.35, 2.36], "Ta": [3.0]}}], "crosses_this_far_from_the_axis_A": 1.4, "higher_paths_tops_eV": [3.41, 3.44]}, "structures": {"about": "Cartesian positions in Å, from rev-vdW-DF2, of the guest and of 24 of the sheet's atoms about its way.", "cell": [[13.302, 0.0, 0.0], [-6.651, 11.52, 0.0], [0.0, 0.0, 17.0]], "empty": ["Ta -1.56 0.92 -0.04", "O 0.02 -0.03 0.97", "S 0.00 0.00 -1.77", "Ta -3.33 3.86 0.03", "S -1.64 2.83 1.54", "S -1.69 2.88 -1.56", "Ta -0.03 -1.82 -0.04", "S 1.62 -2.82 1.55", "S 1.64 -2.88 -1.55", "Ta 1.55 0.95 -0.03", "S 3.25 0.01 1.54", "S 3.32 0.02 -1.54", "Ta 0.03 3.80 -0.02", "S 1.65 2.83 1.56", "S 1.69 2.87 -1.58", "S 0.00 5.75 1.53", "Ta 3.33 -1.94 -0.01", "Ta 5.00 0.95 0.03", "Ta 3.31 3.86 0.02", "S -3.26 0.00 1.53", "S -3.33 0.02 -1.54", "Ta -3.29 -1.94 -0.02", "S -1.62 -2.84 1.56", "S -1.64 -2.90 -1.58"], "landing_from_above": ["Al -0.65 0.38 2.85", "Ta -1.64 0.95 -0.15", "O -0.06 0.04 1.06", "S 0.00 0.00 -1.74", "Ta -3.26 3.81 0.02", "S -1.60 2.78 1.56", "S -1.67 2.89 -1.63", "Ta 0.01 -1.83 -0.06", "S 1.61 -2.82 1.56", "S 1.64 -2.90 -1.57", "Ta 1.59 0.90 -0.06", "S 3.25 0.01 1.56", "S 3.33 0.03 -1.58", "Ta -0.03 3.84 -0.02", "S 1.62 2.81 1.54", "S 1.68 2.87 -1.56", "S 0.02 5.74 1.58", "Ta 3.28 -1.89 -0.02", "Ta 4.97 0.95 0.04", "Ta 3.32 3.85 0.03", "S -3.21 0.00 1.56", "S -3.34 0.00 -1.63", "Ta -3.33 -1.89 -0.02", "S -1.63 -2.81 1.54", "S -1.65 -2.89 -1.56"], "landing_from_below": ["Al -1.76 1.02 -2.97", "Ta -1.55 0.89 0.02", "O 0.03 -0.01 0.93", "S 0.02 -0.01 -1.82", "Ta -3.38 3.87 0.04", "S -1.65 2.84 1.52", "S -1.68 2.89 -1.55", "Ta -0.03 -1.86 -0.05", "S 1.62 -2.83 1.53", "S 1.64 -2.89 -1.55", "Ta 1.60 0.95 -0.05", "S 3.25 0.01 1.54", "S 3.33 0.02 -1.56", "Ta 0.05 3.83 -0.01", "S 1.64 2.81 1.56", "S 1.69 2.88 -1.58", "S -0.01 5.75 1.56", "Ta 3.34 -1.92 -0.01", "Ta 5.01 0.95 0.03", "Ta 3.29 3.86 0.03", "S -3.28 0.01 1.52", "S -3.35 0.01 -1.56", "Ta -3.29 -1.95 -0.01", "S -1.62 -2.83 1.56", "S -1.65 -2.91 -1.58"], "top_of_the_path": ["Al 0.35 1.19 -1.21", "Ta -2.50 1.19 -1.06", "O 0.54 0.09 0.26", "S -0.76 -0.25 -2.31", "Ta -3.27 3.90 -0.02", "S -1.57 2.50 1.14", "S -1.52 3.21 -1.88", "Ta -0.07 -1.85 -0.27", "S 1.50 -2.74 1.53", "S 1.69 -2.81 -1.57", "Ta 2.20 1.07 0.85", "S 3.59 -0.20 2.12", "S 3.23 0.07 -1.15", "Ta 0.00 3.99 0.07", "S 1.61 3.08 1.90", "S 1.74 2.89 -1.35", "S -0.02 5.79 1.66", "Ta 3.38 -2.01 0.18", "Ta 5.04 1.04 0.27", "Ta 3.43 3.82 0.27", "S -3.14 0.01 1.06", "S -3.95 -0.33 -1.99", "Ta -3.43 -2.05 -0.19", "S -1.61 -2.72 1.39", "S -1.69 -3.04 -1.68"]}, "run_times": ["relaxation with rev-vdW-DF2 in our DFT code (3 atoms): 9 s on 8 vCPUs (AMD EPYC).", "starting structures, relaxed by the learned potential PET-MAD-S 1.6 (48 atoms): 43 s on 4 vCPUs (AMD EPYC).", "rev-vdW-DF2 relaxations in our DFT code, with searches for lower electronic states, 17 runs (48 to 49 atoms): 152 to 1,123 s each on 16 vCPUs (AMD EPYC, Intel Xeon).", "a search for resting places and paths, by the learned potential PET-MAD-S 1.6 (49 atoms): 996 s on 8 vCPUs (AMD EPYC).", "rev-vdW-DF2 climbing elastic band in our DFT code, with a search for lower electronic states at its top, 5 runs (49 atoms): 736 to 1,391 s each on 16 vCPUs (AMD EPYC, Intel Xeon).", "single points in our DFT code, with searches for lower electronic states, by rev-vdW-DF2, r²SCAN+rVV10, RPBE, 7 runs (1 to 49 atoms): 244 to 4,370 s each on 16 vCPUs (AMD EPYC, Intel Xeon, Intel Xeon 6975P-C).", "single points in our DFT code, with searches for lower electronic states, by rev-vdW-DF2 (48 atoms): 438 s on 16 vCPUs (AMD EPYC).", "rev-vdW-DF2 relaxation of the solid metal in our DFT code (1 atoms): 13 s on 8 vCPUs (AMD EPYC)."]}